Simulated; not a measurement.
{"step": "Rh(C2H5)(CO)2* → Rh(C2H4)(CO)2* + H*", "face": "RhAl(110)", "about": "Part of a network of reactions for the thermal atomic layer deposition of RhAl on itself. The slab was cut from the crystal at rev-vdW-DF2's lattice (a = 2.990 Å), and is 6.4 Å thick, with its lowest 50% of atoms held and Al and Rh outermost. In rev-vdW-DF2 it had the lowest surface energy of 8 endings of 5 low-index faces that aren't polar, each in its smallest cell, at chemical potentials midway between those of the film's equilibria with its two neighbouring solids. In rev-vdW-DF2's tests of this slab with Cl, CO and an adatom, a finer k-mesh than the energies' moved an energy of adsorption by up to 0.04 eV (2.3%), a wider cell (where the site was the same) by 0.009 eV (0.5%), and more held layers by 0.06 eV (3.7%), where the percentages are of those energies' mean size.", "method": "Plane-wave PAW DFT in our DFT code. rev-vdW-DF2 made the structures and vibrations, from starts that learned potentials proposed, and r²SCAN+rVV10, optB88-vdW and RPBE are single points on those structures. optB88-vdW is close kin to rev-vdW-DF2, so their agreement shows little, and RPBE has no dispersion, so it binds large fragments too weakly. A star marks what is adsorbed. Each fragment is alone in its cell on a clean face, where a film that grows is crowded and rough. Energies are electronic, with no zero-point energy unless they say so. The slab is Al32Rh32, with its lowest 32 atoms held, in a cell of 1.01 nm² by 25 Å, with a dipole correction. Its k-mesh is 2×2 shifted for structures and 3×3 for energies, which are extrapolated from a Gaussian smearing of 0.2 eV. Each energy had a search for lower electronic states. rev-vdW-DF2's also tested for a magnet, and the other methods have spin only where it found one. Wavenumbers are with the slab held still, so by the reduced mass the stretch of a bond to one of its atoms is too low, by up to about half where that atom is much the lighter. Reactants and products are each at their lowest found, and apart, from runs that aren't among those timed here. Atoms count as bonded within 1.22 times the sum of their covalent radii plus 0.1 Å, and hollows of different stacking aren't told apart.", "search": "The learned potential PET-MAD began 18 scans and 40 guesses with the bonds half made, and refined the lowest, which it also tried at 24 other places. Another learned potential climbed from 32 copies of the lowest tops. DFT tried 4 of the lowest paths, and a lower one may exist. Moves between sites and conformers are taken to be faster than the step. One calculator jumped between all these structures, which is the likely cause of any warning on its trajectory's energy.", "known_errors": ["Against 15 barriers of small molecules on Ru, Rh, Ir and NiAl, derived from measurements (three are those of functionals that match molecular beams, one of them RPBE), the mean absolute error was 0.41 eV (46% of the mean size) in rev-vdW-DF2, 0.50 (55%) in r²SCAN+rVV10, 0.35 (39%) in optB88-vdW and 0.16 (18%) in RPBE. On average rev-vdW-DF2 put the 7 from the gas 0.56 eV (77%) too low, the 5 splittings on the surface 0.29 eV (31%) too low and the 3 recombinations 0.28 eV (22%) too high. In rev-vdW-DF2, 29 differences between them of over 0.2 eV (0.87 on average) were 58% off, and 86% had the right sign. So rev-vdW-DF2 missed our pass mark (0.2 eV and 25%, with differences under 50% off and 85% right in sign). RPBE met it. Trends between faces are barely tested. No measured case had a halogen, a precursor or a large ligand, or was on Mo or a silicide.", "In all 26 whole reactions that were checked against tabulated enthalpies (of metal halides, carbonyls and RuO₄), all four methods put the way from the gaseous precursor to the film too far uphill, by a mean 1.6 to 1.9 eV a molecule (47% to 57% of the mean size). Their spread doesn't show this error, and how it's shared among the steps is unknown.", "A random 162 steps were searched again on PET-MAD alone, about three times as hard and from another seed. In rev-vdW-DF2 its top was over 0.1 eV lower (about 14% of a typical barrier) in 24, and that much higher in 11. Only 10 of the lower ones were converged saddles that lead to the products, and those were at most 0.5 eV lower.", "As a test of the program alone, VASP made r²SCAN+rVV10 single points on the same structures for 1099 steps of smaller fragments without spin. Its barriers differed from our DFT code's by a mean 0.004 eV (0.6% of their mean size), and by at most 0.03."], "outcome": "The top is a saddle that was converged on DFT's forces, with a negative curvature along its mode. DFT relaxations from its two sides gave the structures before and after it. Those could stop at 0.05 eV/Å, so either may be a shelf and no true minimum.", "top_above_the_reactants_eV": {"rev-vdW-DF2": 0.38, "r²SCAN+rVV10": 0.33, "optB88-vdW": 0.47, "RPBE": 0.47, "range": "0.14 eV, 34% of their mean size (0.14 eV without RPBE)"}, "reaction_energy_eV": {"rev-vdW-DF2": -0.58, "r²SCAN+rVV10": -0.67, "optB88-vdW": -0.52, "RPBE": -0.44, "range": "0.23 eV, 42% of their mean size (0.15 eV without RPBE)", "signs": "agree"}, "rates": {"about": "By transition-state theory, at kT/h over the highest in free energy of the top and the two sides, with no tunnelling, diffusion or count of equivalent paths. Where two fragments meet, a constant is per site, and is to be multiplied by both coverages. The adsorbate's atoms vibrate harmonically on a rigid slab, with imaginary modes and those under 50 cm⁻¹ raised to that, which understates the entropy of what is loosely bound.", "°C": [200, 300, 400], "forward": {"rev-vdW-DF2_zero_point_change_to_the_top_eV": -0.12, "rev-vdW-DF2_prefactor_over_the_top_at_300_°C_per_s": "2.6e+12", "log10_rate_constant_per_s": {"rev-vdW-DF2": [9.6, 10.1, 10.5], "r²SCAN+rVV10": [10.2, 10.6, 10.9], "optB88-vdW": [8.7, 9.4, 9.8], "RPBE": [8.6, 9.3, 9.8], "range": [1.6, 1.3, 1.1], "range_without_RPBE": [1.5, 1.2, 1.1]}}, "backward": {"rev-vdW-DF2_zero_point_change_to_the_top_eV": 0.02, "rev-vdW-DF2_prefactor_over_the_top_at_300_°C_per_s": "6.5e+12", "log10_rate_constant_per_s": {"rev-vdW-DF2": [2.4, 4.2, 5.5], "r²SCAN+rVV10": [2.0, 3.9, 5.3], "optB88-vdW": [2.1, 4.0, 5.3], "RPBE": [2.9, 4.7, 5.9], "range": [0.9, 0.8, 0.6], "range_without_RPBE": [0.4, 0.3, 0.2]}}}, "in_rev-vdW-DF2": {"apart": {"Rh(C2H5)(CO)2*": "Rh to 2 Al and 2 Rh; C to 1 Rh (×2)", "Rh(C2H4)(CO)2*": "Rh to 2 Al and 2 Rh; C to 1 Rh (×2)", "H*": "H to 1 Al and 2 Rh"}, "along_the_path": {"before": {"eV_against_the_top_on_the_structures_mesh": -0.26, "parting_C5–H7_Å": 1.13, "bonded": "Rh to 2 Al and 2 Rh; C to 1 Rh (×2)"}, "top": {"eV_against_the_top_on_the_structures_mesh": 0.0, "parting_C5–H7_Å": 1.61, "bonded": "Rh to 2 Al and 2 Rh; C to 1 Rh (×2)"}, "after": {"eV_against_the_top_on_the_structures_mesh": -0.27, "parting_C5–H7_Å": 2.67, "bonded": "Rh to 2 Al and 2 Rh; H to 1 Al; C to 1 Rh (×2)"}}, "at_the_top": {"bonds_to_the_slab_Å": {"Rh1–Al(s)": [2.51, 2.56], "Rh1–Rh(s)": [2.81, 2.81], "C9–Rh(s)": [2.0], "C11–Rh(s)": [2.0]}, "own_bonds_Å": {"Rh1–C2": 2.21, "Rh1–C5": 2.27, "C2–C5": 1.42, "Rh1–H7": 1.63, "Rh1–C9": 2.11, "C9–O10": 1.18, "Rh1–C11": 2.12, "C11–O12": 1.18}, "bader_charge_e": -0.83, "bader_charges_e": {"Rh1": -0.32, "C2": -0.08, "C5": -0.07, "C9": 0.81, "O10": -1.12, "C11": 0.81, "O12": -1.12}, "work_function_eV": {"clean": 5.05, "with_it": 4.67}, "d_band_centre_of_the_bonded_atoms_when_clean_eV": -1.61, "largest_move_of_a_slab_atom_Å": 0.17, "wavenumbers_cm-1": "751i 41 48 61 80 115 123 161 196 220 243 321 348 371 390 425 439 464 486 492 735 821 936 1009 1084 1186 1208 1412 1471 1803 1828 1844 3022 3059 3108 3154", "structure_Å": "Rh1 0.00 0.00 1.85; C2 0.32 0.46 3.98; H3 1.39 0.36 4.18; H4 -0.13 1.43 4.19; C5 -0.49 -0.70 3.95; H6 -1.55 -0.60 4.20; H7 -0.86 -1.23 2.47; H8 -0.03 -1.66 4.20; C9 -1.69 1.26 1.99; O10 -2.28 1.67 2.93; C11 1.76 -1.17 1.99; O12 2.34 -1.58 2.93; Al(s) 0.94 1.33 -0.13; Al(s) -0.92 -1.31 -0.09; Rh(s) -1.70 1.24 -0.01; Rh(s) 1.74 -1.19 -0.01"}}, "run_times": ["a search for a fragment's poses with the learned potential PET-MAD (76 atoms): 687 s on 16 vCPUs (AMD EPYC).", "a search for a step's saddles with the learned potential PET-MAD (76 atoms): 1,343 s on 16 vCPUs (AMD EPYC).", "rev-vdW-DF2 search for a saddle and its ends in our DFT code, with the learned potential PET-MAD choosing the steps, 2 runs (76 atoms): 446 to 520 s each on 16 vCPUs (AMD EPYC, Intel Xeon).", "rev-vdW-DF2 relaxation of a slab in our DFT code (64 atoms): 21 s on 16 vCPUs (AMD EPYC).", "rev-vdW-DF2 single point on a slab in our DFT code, with a search for lower electronic states, 3 runs (64 to 76 atoms): 12 to 542 s each on 16 vCPUs (AMD EPYC, Intel Xeon).", "r²SCAN+rVV10 single point on a slab in our DFT code, with a search for lower electronic states, 2 runs (64 to 76 atoms): 72 to 117 s each on 16 vCPUs (AMD EPYC).", "optB88-vdW single point on a slab in our DFT code, with a search for lower electronic states, 2 runs (64 to 76 atoms): 21 to 36 s each on 16 vCPUs (AMD EPYC).", "RPBE single point on a slab in our DFT code, with a search for lower electronic states, 2 runs (64 to 76 atoms): 18 to 125 s each on 16 vCPUs (AMD EPYC, Intel Xeon).", "searches for saddles and their ends with a learned potential, and not DFT (76 atoms): 14 s on one shared H100.", "rev-vdW-DF2 force constants of an adsorbate by finite differences in our DFT code, 2 runs (76 atoms): 430 to 1,292 s each on 16 vCPUs (AMD EPYC, Intel Xeon)."]}